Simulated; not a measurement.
{"formula": "TlNpNbO6", "space_group": "P-31c", "property": "relaxed structure and formation energy", "method": {"name": "r²SCAN+U (U = 1 eV on Np)", "program": "dft", "known_error": "On 18 oxides and halides of Np and Pu in our tests, each left out of the fit of its elements' energies, it missed measured formation enthalpies by 0.04 eV per atom on average, but, partly against estimated enthalpies, it put some halides 0.05 to 0.27 too low."}, "notes": ["A learned potential took the relaxation's first steps, and DFT finished it. No distortion of lower symmetry was looked for, except any that an order of spins or orbitals brings, so the crystal may be unstable against one.", "The values with spin–orbit coupling rest on a further run, with no atom moved and the spins started along c. All the others leave it out.", "The hull is built from a list of measured and predicted phases of these elements, in the same method. Most of those were relaxed by a learned potential and then loosely by DFT, which in a few left the potential's cell as it was.", "The energies of the metals with a U, and of O₂, F₂ and Cl₂, each have a shift that is fitted to measured formation enthalpies.", "The formation energy is relative to hcp Tl, Np's fitted energy, bcc Nb and O₂'s fitted energy.", "Our list of phases has no other structure of this formula, so none was compared.", "The moments on neptunium are the spins alone, without the orbital moment, which opposes the spin and is usually as large or larger. The real moments on neptunium, and their order, may be quite different, or they may vanish.", "Neptunium has no stable isotope, so this crystal is radioactive.", "The formation energy isn't corrected for spin–orbit coupling.", "In our tests on NpO₂ and PuO₂, the gap in r²SCAN+U was 0.9 to 1.4 eV too narrow (against the measured gaps in McCleskey et al., J. Appl. Phys. 113, 013515, 2013).", "With spin–orbit coupling a gap in r²SCAN+U is usually too narrow, so it needn't be nearer the real one than the gap without.", "r²SCAN+U can choose the wrong magnetic order, or give one to a crystal that really has none."], "caution": "Some of these results are doubtful; see the notes after them.", "structure": {"cell": {"a": 5.532, "c": 11.975}, "sites": [["Tl", "2b", 0, 0, 0], ["Np", "2c", "1/3", "2/3", 0.25], ["Nb", "2d", "2/3", "1/3", 0.25], ["O", "12i", 0.0092, 0.3895, 0.6596]], "relaxed_in": "r²SCAN+U (U = 1 eV on Np)", "before_relaxation": {"source": "a calculated one from the Alexandria database", "space_group": "P-31c", "cell": {"a": 5.579, "c": 12.268}, "sites": [["Tl", "2b", 0, 0, 0], ["Np", "2c", "1/3", "2/3", 0.25], ["Nb", "2d", "2/3", "1/3", 0.25], ["O", "12i", 0.0067, 0.3882, 0.6604]]}}, "values": {"formation_energy_eV_per_atom": -2.565, "energy_above_hull_meV_per_atom": 81, "band_gap_eV": 1.81, "gap_is_direct": false, "least_direct_gap_eV": 2.08, "density_g_per_cm3": 6.6, "volume_Å3_per_atom": 17.63, "magnetic_order": "ferromagnetic", "kind_of_order_is_decided_in_this_method": false, "net_moment_μB_per_formula_unit": 1.0, "band_gap_with_spin_orbit_eV": 1.61, "dimensions_of_bonding": 3, "is_polar": false, "nearest_neighbours_Å": {"Nb–O": 2.0, "Np–O": 2.07, "Tl–O": 2.86}, "neighbours": {"Tl": "6 O at 2.86 Å [TlO₆ octahedron, angles 80 to 100°]", "Np": "6 O at 2.07 Å [NpO₆ octahedron, angles 75 to 97°]", "Nb": "6 O at 2.00 Å [NbO₆ octahedron, angles 78 to 97°]", "O": "1 Nb at 2.00 Å, 1 Np at 2.07 Å and 1 Tl at 2.86 Å"}, "shortest_distances_of_other_pairs_Å": {"Np–Nb": 3.19}, "lowest_mixture_of_other_formulas": [{"formula": "TlNbO4", "space_group": "P2/c", "share_of_atoms": 0.667, "formation_energy_eV_per_atom": -2.138, "structure_is_by_analogy": true}, {"formula": "NpO2", "space_group": "Fm-3m", "share_of_atoms": 0.333, "formation_energy_eV_per_atom": -3.662, "structure_is_from": "the Materials Project"}], "energy_above_that_mixture_meV_per_atom": 81}, "notes_on_the_results": {"notes": ["Another state ties with parallel spins, which are shown by convention.", "The lowest orders that were compared lie within 1 meV per magnetic atom of each other, so in this method the crystal would order only below about 10 K, if at all, unless other pairs of spins couple more strongly.", "Through its 6 O, Tl shares corners with 6 Np and 6 Nb. Through its 6 O, Np shares edges with 3 Nb, and corners with 6 Tl. Through its 6 O, Nb shares edges with 3 Np, and corners with 6 Tl.", "The magnetic order is undecided, since the lowest states are too close to rank with confidence.", "The gap depends on the order: in r²SCAN+U and on the same k-points, another state, with opposed spins and no net moment, has a gap that is 0.11 eV wider.", "Occupations of the f shells' natural orbitals, out of 1 for each spin, with U = 1 eV on Np: Np, majority 1.00, 0.40, 0.34 × 2, 0.13 × 3 and minority 0.29, 0.24 × 2, 0.13, 0.12 × 2, 0.02. These 5f orbitals are found without spin–orbit coupling, which would mix them, so the real states are combinations of them.", "The electrons with a U may settle in several states, and this is the lowest that a search found in this cell.", "The band gap is indirect, from Γ to M. Both edges of the gap belong to the majority spin. The least direct gap within one spin lies at Γ."]}, "run_times": {"relaxation_and_ground_state": ["The learned potential PET-OMat, first guess at the structure, which DFT may not use (18 atoms): 10 s on 4 vCPUs (Intel Xeon).", "r²SCAN+U single point, 7 runs (18 atoms, 32 k-points): from 21 s (light settings) to 64 s (spin-polarised) on 4 vCPUs (Intel Xeon), summing to 4.3 min.", "r²SCAN+U single point, 5 runs (spin-polarised): from 19 s to 32 s (both of those: 36 atoms, 16 k-points, light settings) on 16 vCPUs (Intel Xeon), summing to 2.3 min.", "r²SCAN+U search for the lowest filling of the orbitals, 2 runs (18 atoms, 12 k-points, spin-polarised, light settings): 18 s to 3.7 min each on 4 vCPUs (Intel Xeon).", "r²SCAN+U relaxation, 4 runs (spin-polarised): from 40 s (18 atoms, 150 k-points, 2 steps) to 2.3 min (36 atoms, 96 k-points, 2 steps) on 16 vCPUs, summing to 5.2 min.", "r²SCAN+U single point with band energies, 2 runs (18 atoms, 192 k-points, spin-polarised): 34 s (bands at 35 k-points) and 40 s (bands at 9 k-points) on 16 vCPUs (Intel Xeon).", "r²SCAN+U single point with band energies (18 atoms, 32 k-points, bands at 9 k-points, spin-polarised): 55 s on 4 vCPUs (Intel Xeon).", "r²SCAN+U+SOC single point with band energies, 2 runs (18 atoms, 32 k-points): 88 s (bands at 9 k-points) and 6.3 min (with a search for the band edges over many further k-points) on 16 vCPUs (Intel Xeon).", "Together these used 5.0 vCPU-hours."]}}